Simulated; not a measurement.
{"formula": "C24H28N2", "space_group": "P-1", "property": "refractive index and optical absorption", "method": {"name": "r²SCAN+rVV10 by independent particles, moved to HSE06's gap, without excitons, local fields, phonons or spin–orbit coupling", "program": "dft", "known_error": "In our tests on three crystals of molecules or rare-gas atoms the refractive index was 6 to 9% too high, partly because their relaxed cells are denser than the measured ones."}, "notes": ["Local fields, which are strong in a molecule or a molecular ion, would lower the index most along its bonds, and can halve the birefringence.", "The onsets rest on HSE06's gap, which is too narrow in such crystals, and leave out excitons, which lower a real edge and so take back much of that error, or reverse it. In our two tests, that gap lay 0.3 and 0.4 eV above the measured edge of absorption.", "Coordinates of k are in the reciprocal axes of the conventional cell."], "caution": "The crystal's structure or ground state is in some doubt; see the notes after the results.", "values": {"refractive_index_at_long_wavelengths": 1.84, "electronic_permittivity": 3.39, "refractive_index_at_589_nm": 1.97, "refractive_index_at_589_nm_by_polarisation": {"at 48° from a": 1.6, "at 43° from a": 2.07, "at 24° from c": 2.19}, "birefringence_at_long_wavelengths": 0.458, "birefringence_at_589_nm": 0.59, "abbe_number": null, "onset_of_direct_absorption_at_1_per_μm_eV": 2.52, "onset_above_band_gap_eV": 0.19, "onset_of_direct_absorption_at_10_per_μm_eV": 2.64, "direct_absorption_at_589_nm_per_μm": 0, "efficiency_of_an_ideal_solar_cell_0.5_μm_thick_by_direct_absorption_percent": 9.5}, "structure": {"cell": {"a": 7.169, "b": 7.777, "c": 9.032, "alpha": 105.38, "beta": 106.1, "gamma": 99.9}, "sites": [["C", "2i", 0.011, 0.3017, 0.2163], ["C", "2i", 0.1107, 0.5093, 0.2865], ["C", "2i", 0.171, 0.1951, 0.2285], ["C", "2i", 0.2148, 0.1244, 0.6506], ["C", "2i", 0.2536, 0.1706, 0.815], ["C", "2i", 0.2601, 0.5644, 0.2043], ["C", "2i", 0.2959, 0.9892, 0.5712], ["C", "2i", 0.3789, 0.0885, 0.9106], ["C", "2i", 0.4067, 0.1276, 0.078], ["C", "2i", 0.4201, 0.9093, 0.6591], ["C", "2i", 0.4109, 0.4479, 0.2115], ["C", "2i", 0.4701, 0.9577, 0.8313], ["H", "2i", -0.0031, 0.5868, 0.2742], ["H", "2i", 0.084, 0.7368, 0.9119], ["H", "2i", 0.0861, 0.7376, 0.7172], ["H", "2i", 0.1026, 0.0462, 0.1715], ["H", "2i", 0.1179, 0.1876, 0.5794], ["H", "2i", 0.1864, 0.2685, 0.8769], ["H", "2i", 0.1904, 0.5464, 0.4181], ["H", "2i", 0.2492, 0.2218, 0.3596], ["H", "2i", 0.1784, 0.5429, 0.0759], ["H", "2i", 0.258, 0.9478, 0.4398], ["H", "2i", 0.3413, 0.7109, 0.2615], ["H", "2i", 0.4786, 0.8044, 0.5963], ["H", "2i", 0.4938, 0.5243, 0.8597], ["H", "2i", 0.5125, 0.4871, 0.3396], ["N", "2i", 0.3068, 0.252, 0.1467]], "relaxed_in": "r²SCAN+rVV10", "starting_structure": "a measured one from the Crystallography Open Database"}, "ground_state": {"method": "r²SCAN+rVV10", "program": "dft", "energy_above_hull_meV_per_atom": 133, "magnetic_order": "none"}, "notes_on_the_results": {"notes": ["Every transition is moved up by 0.73 eV, which makes the least direct gap 2.52 eV, as in HSE06. The band gap in HSE06 is 2.33 eV, and without phonons nothing is absorbed between the two.", "The transition across r²SCAN+rVV10's least direct gap, at the zone-boundary point k = (0.5, −0.5, 0), is weak: its Kane energy 2|p|²/m is 0.28 eV, as a mean over polarisations. The first transition at that point whose mean Kane energy is 1 eV or more lies 1.61 eV higher.", "Some polarisation reaches 1 per μm at 2.52 eV, and at 5.58 eV all of them do, a spread of 3.06 eV. The first polarisation lies at 41° from c and the last at 41° from b, 89° apart. In between, the strongest absorption falls back to 0.00 per μm, at 3.69 eV.", "Up to 10 eV, the mean ε₂, smoothed by 0.1 eV, has 7 peaks, of which the lowest in energy and the most prominent are 1.8 at 2.7 eV, 4.1 at 4.6 eV, 1.8 at 5.7 eV and 1.8 at 6.4 eV.", "The mean index rises by 0.3613 from 656 to 486 nm, for an Abbe number of 2.7, which doesn't count, since the crystal absorbs at or near those wavelengths.", "Sunlight (AM1.5G) offers 8.5 mA/cm² above the band gap of 2.33 eV, of which a film 500 nm thick on a mirror, with no reflection at its front, absorbs 5.1 by direct transitions. With only the radiative loss of a perfect absorber with that gap, a film's efficiency would be 9.5%.", "The remaining notes are on the crystal's structure and ground state.", "Its volume ends 5% smaller than in the measured structure from which it began. The calculation leaves out thermal and zero-point expansion.", "In our tests on crystals of molecules, so narrow a gap in r²SCAN+rVV10 was typically 25 to 40% narrower than HSE06's, which may itself be too narrow."]}, "run_times": {"this_property": ["HSE06 single point with band energies (54 atoms, 36 k-points, bands at 6 k-points): 21 s on 32 vCPUs (AMD EPYC).", "r²SCAN+rVV10 single point with independent-particle optics (54 atoms, 45 k-points, 185 bands, k·p interpolation between the k-points): 39 s on 16 vCPUs (AMD EPYC).", "r²SCAN+rVV10 single point with independent-particle optics (54 atoms, 45 k-points, 1 k-point for the optics, 68 empty bands): 22 s on 16 vCPUs (AMD EPYC).", "Together these used 27 vCPU-minutes."]}}